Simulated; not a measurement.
{"formula": "AlSbO3", "space_group": "P2_12_12_1", "property": "band gap", "method": {"name": "HSE06, without phonons or spin–orbit coupling, but for the values that name the coupling", "program": "dft", "known_error": "In our tests on crystals other than halides to which it gave 4 to 6 eV, HSE06 missed 14 measured band gaps by 0.4 eV on average, nearly always too narrow, and 28 edges of absorption by as much, either way."}, "notes": ["HSE06's band edges were sought on its k-mesh, at points where the ground state's bands lie at or near their edges, and where its own levels pointed to a narrower gap. So a place that symmetry doesn't fix is usually taken from those bands, and is only rough.", "The change that spin–orbit coupling makes to the gap is from HSE06 made self-consistent with it.", "Coordinates of k are in the reciprocal axes of the conventional cell."], "caution": "The crystal's structure or ground state is in some doubt; see the notes after the results.", "structure": {"cell": {"a": 5.025, "b": 5.39, "c": 11.162}, "sites": [["Al", "4a", 0.2439, 0.0819, 0.4885], ["Sb", "4a", 0.2455, 0.4346, 0.191], ["O", "4a", 0.0943, 0.6511, 0.0495], ["O", "4a", 0.1058, 0.9606, 0.8482], ["O", "4a", 0.234, 0.1518, 0.0906]], "relaxed_in": "r²SCAN+rVV10", "starting_structure": "a calculated one from the Materials Project"}, "values": {"band_gap_eV": 5.19, "gap_type": "indirect", "valence_top_at": "near k = (0, 0.33, 0)", "conduction_bottom_at": "zone-boundary point k = (0.5, 0.5, 0)", "least_direct_gap_eV": 5.25, "least_direct_gap_at": "zone-boundary point k = (0.5, 0.5, 0)", "band_gap_with_spin_orbit_eV": 5.16, "least_direct_gap_with_spin_orbit_eV": 5.24}, "ground_state": {"method": "r²SCAN+rVV10", "program": "dft", "energy_above_hull_meV_per_atom": 117, "band_gap_eV": 4.36, "band_gap_with_spin_orbit_eV": 4.34, "magnetic_order": "none"}, "notes_on_the_results": {"notes": ["The remaining notes are on the crystal's structure and ground state.", "The crystal's relaxation began in space group P2_1 with 20 atoms in the primitive cell, and ended within 0.03 Å of the higher symmetry of space group P2_12_12_1.", "Another structure of this formula, one from Alexandria in space group R-3, lies 116 meV per atom below the crystal."]}, "run_times": {"this_property": ["HSE06 single point with band energies, 2 runs (20 atoms): 15 s (18 k-points, bands at 1 k-point) and 27 s (16 k-points, bands at 6 k-points) on 16 vCPUs (AMD EPYC).", "HSE06+SOC single point with band energies (20 atoms, 18 k-points, bands at 1 k-point): 53 s on 32 vCPUs (AMD EPYC).", "Together these used 39 vCPU-minutes."]}}